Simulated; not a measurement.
{"series": "Ions by the loss of H from GeH₃₋ₙ(NH2)ₙ, in the gas", "what_changes": "the number of H ligands that NH2 replaces, n", "about": "These values are gathered from the members' own records, and the series may have further members that aren't given here. A pair of members is compared in the methods that have both. The methods disagree on it if two put it in opposite orders, each by more than any stated margin, and it's otherwise too close to tell if one is within that margin. Signs are counted likewise. A percentage is null where the mean size is within the margin. Agreement between methods doesn't show that they're right.", "quantities": [{"quantity": "the threshold at 0 K of dissociative attachment, with the electron on what is lost, in eV", "methods_and_checks": ["A threshold is the least energy that an electron has to bring for the parts at rest, with no barrier or resonance calculated, and a negative one means that the step gives out energy. Single points in PySCF, in a triple-zeta basis with diffuse functions (quadruple zeta for CCSD(T)), on ωB97X-D3(BJ) structures, with a shared spin–orbit shift and, unless the value is vertical, zero-point energy. A member may never have been made. Each ion has the lowest form that any start reached. Other isomers weren't searched for, and may lie lower. Thresholds of attachment aren't checked against measurements."], "members": [{"member": "e⁻ + GeH3 → GeH2 + H⁻", "ωB97M-V": 1.6, "PBE0-D3(BJ)": 1.87, "r²SCAN-D4": 1.93, "B2GP-PLYP-D3(BJ)": 1.9, "CCSD(T)": 1.72}, {"member": "e⁻ + GeH2(NH2) → GeH(NH2) + H⁻", "ωB97M-V": 0.88, "PBE0-D3(BJ)": 1.14, "r²SCAN-D4": 1.15, "B2GP-PLYP-D3(BJ)": 1.14, "CCSD(T)": 0.96}, {"member": "e⁻ + GeH(NH2)2 → Ge(NH2)2 + H⁻", "ωB97M-V": 0.35, "PBE0-D3(BJ)": 0.62, "r²SCAN-D4": 0.62, "B2GP-PLYP-D3(BJ)": 0.6, "CCSD(T)": 0.44}], "agreement": {"margin": 0.05, "all methods": {"on_each_member's_sign": {"agree": 3, "disagree": 0}, "on_each_pair's_order": {"agree": 3, "disagree": 0}}, "PBE0-D3(BJ) against ωB97M-V": {"on_each_member's_sign": {"agree": 3, "disagree": 0}, "on_each_pair's_order": {"agree": 3, "disagree": 0}, "mean_difference": 0.267, "mean_absolute_difference_as_percent_of_the_mean_size": 28.3, "mean_absolute_difference_in_changes_between_members_as_percent_of_their_mean_size": 0.8}, "r²SCAN-D4 against ωB97M-V": {"on_each_member's_sign": {"agree": 3, "disagree": 0}, "on_each_pair's_order": {"agree": 3, "disagree": 0}, "mean_difference": 0.29, "mean_absolute_difference_as_percent_of_the_mean_size": 30.7, "mean_absolute_difference_in_changes_between_members_as_percent_of_their_mean_size": 4.8}, "B2GP-PLYP-D3(BJ) against ωB97M-V": {"on_each_member's_sign": {"agree": 3, "disagree": 0}, "on_each_pair's_order": {"agree": 3, "disagree": 0}, "mean_difference": 0.27, "mean_absolute_difference_as_percent_of_the_mean_size": 28.6, "mean_absolute_difference_in_changes_between_members_as_percent_of_their_mean_size": 4.0}, "CCSD(T) against ωB97M-V": {"on_each_member's_sign": {"agree": 3, "disagree": 0}, "on_each_pair's_order": {"agree": 3, "disagree": 0}, "mean_difference": 0.0967, "mean_absolute_difference_as_percent_of_the_mean_size": 10.2, "mean_absolute_difference_in_changes_between_members_as_percent_of_their_mean_size": 3.2}}}, {"quantity": "the threshold at 0 K of dissociative ionisation, in eV", "methods_and_checks": ["A threshold is the least energy that an electron has to bring for the parts at rest, with no barrier or resonance calculated, and a negative one means that the step gives out energy. Single points in PySCF, in a triple-zeta basis with diffuse functions (quadruple zeta for CCSD(T)), on ωB97X-D3(BJ) structures, with a shared spin–orbit shift and, unless the value is vertical, zero-point energy. A member may never have been made. Each ion has the lowest form that any start reached. Other isomers weren't searched for, and may lie lower. The check that follows covers only the members that are marked as within it. On 16 measured thresholds of dissociative ionisation (of halomethanes, three hydrides and three carbonyls), ωB97M-V is off by a mean of 0.25 eV (2.1%), which passes the limit of 3% that was set beforehand, as do its trends."], "members": [{"member": "e⁻ + GeH3 → GeH2⁺ (as loosely held pieces) + H + 2 e⁻", "note": "GeH2⁺ has 2 stretched or broken Ge–H bonds (2.19 Å) and 1 new H–H contact at a bonding distance (0.77 Å). Without the long bonds, its pieces are Ge (Hirshfeld charge +0.82) and H2 (Hirshfeld charge +0.18). So this value isn't comparable with an intact ion's.", "ωB97M-V": 11.1, "PBE0-D3(BJ)": 11.25, "r²SCAN-D4": 11.51, "B2GP-PLYP-D3(BJ)": 11.15, "CCSD(T)": 11.33}, {"member": "e⁻ + GeH2(NH2) → GeH(NH2)⁺ + H + 2 e⁻", "ωB97M-V": 10.35, "PBE0-D3(BJ)": 10.35, "r²SCAN-D4": 10.44, "B2GP-PLYP-D3(BJ)": 10.3, "CCSD(T)": 10.44}, {"member": "e⁻ + GeH(NH2)2 → Ge(NH2)2⁺ + H + 2 e⁻", "ωB97M-V": 9.8, "PBE0-D3(BJ)": 9.75, "r²SCAN-D4": 9.8, "B2GP-PLYP-D3(BJ)": 9.76, "CCSD(T)": 9.89}], "agreement": {"margin": 0.05, "all methods": {"on_each_member's_sign": {"agree": 3, "disagree": 0}, "on_each_pair's_order": {"agree": 3, "disagree": 0}}, "PBE0-D3(BJ) against ωB97M-V": {"on_each_member's_sign": {"agree": 3, "disagree": 0}, "on_each_pair's_order": {"agree": 3, "disagree": 0}, "mean_difference": 0.0333, "mean_absolute_difference_as_percent_of_the_mean_size": 0.6, "mean_absolute_difference_in_changes_between_members_as_percent_of_their_mean_size": 15.4}, "r²SCAN-D4 against ωB97M-V": {"on_each_member's_sign": {"agree": 3, "disagree": 0}, "on_each_pair's_order": {"agree": 3, "disagree": 0}, "mean_difference": 0.167, "mean_absolute_difference_as_percent_of_the_mean_size": 1.6, "mean_absolute_difference_in_changes_between_members_as_percent_of_their_mean_size": 31.5}, "B2GP-PLYP-D3(BJ) against ωB97M-V": {"on_each_member's_sign": {"agree": 3, "disagree": 0}, "on_each_pair's_order": {"agree": 3, "disagree": 0}, "mean_difference": -0.0133, "mean_absolute_difference_as_percent_of_the_mean_size": 0.4, "mean_absolute_difference_in_changes_between_members_as_percent_of_their_mean_size": 7.7}, "CCSD(T) against ωB97M-V": {"on_each_member's_sign": {"agree": 3, "disagree": 0}, "on_each_pair's_order": {"agree": 3, "disagree": 0}, "mean_difference": 0.137, "mean_absolute_difference_as_percent_of_the_mean_size": 1.3, "mean_absolute_difference_in_changes_between_members_as_percent_of_their_mean_size": 10.8}}}, {"quantity": "the threshold at 0 K of dissociative attachment, with the electron on what remains, in eV", "methods_and_checks": ["A threshold is the least energy that an electron has to bring for the parts at rest, with no barrier or resonance calculated, and a negative one means that the step gives out energy. Single points in PySCF, in a triple-zeta basis with diffuse functions (quadruple zeta for CCSD(T)), on ωB97X-D3(BJ) structures, with a shared spin–orbit shift and, unless the value is vertical, zero-point energy. A member may never have been made. Each ion has the lowest form that any start reached. Other isomers weren't searched for, and may lie lower. Thresholds of attachment aren't checked against measurements."], "members": [{"member": "e⁻ + GeH3 → GeH2⁻ + H", "ωB97M-V": 1.35, "PBE0-D3(BJ)": 1.29, "r²SCAN-D4": 1.31, "B2GP-PLYP-D3(BJ)": 1.38, "CCSD(T)": 1.38}, {"member": "e⁻ + GeH2(NH2) → GeH(NH2)⁻ + H", "ωB97M-V": 1.54, "PBE0-D3(BJ)": 1.5, "r²SCAN-D4": 1.54, "B2GP-PLYP-D3(BJ)": 1.55, "CCSD(T)": 1.54}], "agreement": {"margin": 0.05, "all methods": {"on_each_member's_sign": {"agree": 2, "disagree": 0}, "on_each_pair's_order": {"agree": 1, "disagree": 0}}, "PBE0-D3(BJ) against ωB97M-V": {"on_each_member's_sign": {"agree": 2, "disagree": 0}, "on_each_pair's_order": {"agree": 1, "disagree": 0}, "mean_difference": -0.05, "mean_absolute_difference_as_percent_of_the_mean_size": 3.5, "mean_absolute_difference_in_changes_between_members_as_percent_of_their_mean_size": 10.5}, "r²SCAN-D4 against ωB97M-V": {"on_each_member's_sign": {"agree": 2, "disagree": 0}, "on_each_pair's_order": {"agree": 1, "disagree": 0}, "mean_difference": -0.02, "mean_absolute_difference_as_percent_of_the_mean_size": 1.4, "mean_absolute_difference_in_changes_between_members_as_percent_of_their_mean_size": 21.1}, "B2GP-PLYP-D3(BJ) against ωB97M-V": {"on_each_member's_sign": {"agree": 2, "disagree": 0}, "on_each_pair's_order": {"agree": 1, "disagree": 0}, "mean_difference": 0.02, "mean_absolute_difference_as_percent_of_the_mean_size": 1.4, "mean_absolute_difference_in_changes_between_members_as_percent_of_their_mean_size": 10.5}, "CCSD(T) against ωB97M-V": {"on_each_member's_sign": {"agree": 2, "disagree": 0}, "on_each_pair's_order": {"agree": 1, "disagree": 0}, "mean_difference": 0.015, "mean_absolute_difference_as_percent_of_the_mean_size": 1.0, "mean_absolute_difference_in_changes_between_members_as_percent_of_their_mean_size": 15.8}}}]}